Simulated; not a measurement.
{"formula": "ZnTe", "space_group": "F-43m", "property": "the elastic constants, and the bulk, shear and Young's moduli, in a hybrid", "method": {"name": "small strains in a hybrid, starting from the crystal as relaxed in r²SCAN0", "program": "dft", "run_in": "r²SCAN0", "as_run": ["The DFT code strained the relaxed crystal in r²SCAN0. Its stresses are corrected for a coarse k-mesh by runs of r²SCAN."], "in_general": "The crystal is strained slightly along each independent direction, in the hybrid that relaxed it and its own magnetic order. Each cell's atoms are relaxed on a coarse k-mesh, and r²SCAN's change of stress on a fine one corrects for that, except in a magnetic or correlated insulator, or where a strain nearly closes r²SCAN's gap. The moduli are Hill's means at 0 K. The DFT code relaxes the crystal and each strained cell's atoms, and gives the stresses. Our own scripts combine them and fit the constants."}, "notes": ["The DFT code strained the relaxed crystal in r²SCAN0. Its stresses are corrected for a coarse k-mesh by runs of r²SCAN."], "structure": {"cell": {"a": 6.109}, "sites": [["Zn", "4a", 0, 0, 0], ["Te", "4c", 0.25, 0.25, 0.25]], "relaxed_in": "r²SCAN0", "starting_structure": "a measured one from the Crystallography Open Database"}, "values": {"bulk_modulus_in_GPa": 52, "shear_modulus_in_GPa": 26, "Young's_modulus_in_GPa": 67}, "notes_on_the_results": {"notes": ["Elastic constants in GPa (atoms relaxed under strains of about 1%): C₁₁ = 74.3, C₁₂ = 40.3, C₄₄ = 34.7.", "A polycrystal, by Hill's mean: bulk modulus 51.7 GPa, shear modulus 26.0 GPa, Young's modulus 66.9 GPa, Poisson's ratio 0.28.", "Held at the hybrid's lattice and not its own, and with its atoms relaxed, r²SCAN gives a bulk modulus of 50.3 GPa and a shear modulus of 25.3 GPa."]}, "run_times": {"this_calculation": ["r²SCAN relaxation in a fixed cell for the elastic constants, 3 runs (2 atoms, 7×7×7 k-mesh): from 2 s (1 step) to 8 s (3 steps) on 4 vCPUs (AMD EPYC), summing to 17 s.", "r²SCAN0 relaxation in a fixed cell for the elastic constants, 2 runs (2 atoms, 5×5×5 k-mesh, 1 step): 11 s each on 16 vCPUs (AMD EPYC).", "r²SCAN single point for the elastic constants, 4 runs (2 atoms): from 1 s (5×5×5 k-mesh) to 3 s (7×7×7 k-mesh) on 4 vCPUs (AMD EPYC), summing to 8 s.", "Together these used 7.5 vCPU-minutes."]}}